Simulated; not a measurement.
{"formula": "SiS2", "space_group": "P2_1/c", "property": "point defect", "of": {"defect": "O on S's site", "site": ["S", "4e", 0.4054, 0.1372, 0.5843]}, "method": {"name": "r²SCAN supercell at one k-point, searched from several starting structures in PBEsol, corrected for its size, and set against HSE06's band edges", "program": "VASP 6.6.1, with our DFT code for the band edges and the permittivity, and pydefect 0.10.1 for the correction"}, "notes": ["O₂ is taken as no richer than at 1000 K and 1 bar, and all else is at 0 K.", "An electron that might trap itself beside it wasn't sought. Only the nearest neighbours are listed, so longer bonds may be left out. HSE06 often makes so wide a gap too narrow, by a few tenths of an eV or, in the widest, by over 2 eV, so levels may lie further from one edge or both than is given, and one just inside the true gap may be missed. The edges' error also passes into the formation energies of charged states, and of those with a shallow or localised carrier.", "The remaining notes are on the crystal's structure and ground state.", "The gap in r²SCAN is typically 20 to 30% too narrow, by our tests."], "caution": "Some of these results are doubtful; see the notes after them.", "structure": {"cell": {"a": 7.39, "b": 7.52, "c": 15.081, "beta": 101.89}, "sites": [["Si", "4e", 0.0591, 0.1406, 0.3365], ["Si", "4e", 0.1966, 0.1294, 0.6645], ["Si", "4e", 0.3653, 0.1295, 0.0009], ["S", "4e", 0.0863, 0.611, 0.9036], ["S", "4e", 0.0894, 0.1276, 0.921], ["S", "4e", 0.2242, 0.6228, 0.2308], ["S", "4e", 0.2554, 0.1409, 0.2495], ["S", "4e", 0.4054, 0.1372, 0.5843], ["S", "4e", 0.4143, 0.6184, 0.5713]], "relaxed_in": "r²SCAN", "starting_structure": "a calculated one from the Materials Project"}, "values": {"host_band_gap_eV": 3.86, "stable_charges": [0], "transition_levels": [], "formation_energy_with_fermi_level_at_valence_band_top_eV": {"0": 0.53}, "formation_energy_with_fermi_level_in_mid_gap_eV": 0.53, "growth_for_these_energies": {"favours_the_defect": "most", "chemical_potentials_from_elements_at_0_K_eV": {"O": -3.42, "S": 0.0}, "in_equilibrium_with": ["solid SiO₂ from the Materials Project"]}}, "ground_state": {"method": "r²SCAN", "program": "our DFT code", "energy_above_hull_meV_per_atom": 18, "magnetic_order": "none"}, "notes_on_the_results": {"notes": ["Charges from +2 to −2 were calculated, in a supercell of 72 atoms whose images lie 10.5 Å apart. There, at one mean-value k-point, away from Γ, VASP relaxed 19 defect structures with PBEsol, and then, with r²SCAN, the best at each charge that the defect held. A relaxation stops, often at its first step in the second functional, once it is predicted to gain under 4 meV more in the first or 8 meV in the second, and that gain is counted. One that runs out of steps may have up to 50 meV left. The size correction (after Kumagai and Oba) uses a static permittivity of 5.5 to 6.4 by axis. Of three sites it is on the one that is lowest at a charge of 0, by 0.32 and 0.35 eV in PBEsol. Its other charges were started only there, and on another site its levels may differ. Of the six sites that S has, only three were calculated.", "Aligned by the mean electrostatic potential, HSE06's valence-band top lies 0.46 eV below r²SCAN's, and its conduction-band bottom 0.20 eV above r²SCAN's, whose gap is 3.20 eV with the supercell's settings. Unless it is said below, a deep level stays put while those edges move, so its depth changes by that edge's shift.", "At a charge of 0, it has 2 Si at 1.65 Å, where S had 2 Si at 2.15 Å, and lies 0.8 Å off the site. At a charge of +1 the defect has the localised hole. It is shared by two S, which close from 3.71 to 3.07 Å and hold 48% and 37% of its orbital.", "The following capture's numbers are only for information, and aren't settled, since the energy of one of its two charges isn't. At a charge of +1 the defect can capture an electron from the conduction-band bottom, which frees 3.58 eV. The atoms then move, by 4.1 amu^½ Å in mass-weighted distance, and give 0.69 eV to phonons, so the emission peaks at 2.88 eV. Of that relaxation, 0.08 eV is the correction for the cell's size, mostly for the ions' polarisation beyond it. The motion and its forces are only those within the cell. By the forces that set off that motion, the phonons' mean energy is 47 meV, and so the Huang–Rhys factor is 15. That makes the band 0.42 eV wide at half its height in the cold, and 0.50 eV at 300 K. The two states' parabolas cross 3.0 eV up, which is the classical barrier to capture without light. Any error in HSE06's gap passes into these energies.", "A hole traps itself beside it by 0.28 eV, and in the perfect crystal by 0.19 eV, so the defect hardly binds it, and the energy and levels at a charge of +1 aren't counted.", "These numbers aren't settled, and are only for information. With the Fermi level at the valence-band top, the formation energy came out at 2.84 eV at a charge of +2 and 0.24 eV at +1. A localised carrier's energy is from an orbital of the distorted cell without it, and moves with its band edge from r²SCAN to HSE06. Counted from the valence-band top, the runs put the level (+1/0) at 0.28 eV.", "With the Fermi level at the valence-band top, the formation energy is 9.51 eV at a charge of −2. By these runs that charge is never stable, and in a larger cell the defect may not keep it.", "The remaining notes are on the crystal's structure and ground state.", "The crystal lies 18 meV per atom above another structure of this formula, one built by analogy with a form of GeS₂, in space group P2_1/c too, whose strongest bonds, judged by their lengths, form layers.", "Another structure of this formula, a measured one (COD 1010272) in space group Ibam, whose strongest bonds, judged by their lengths, form chains, lies 16 meV per atom below the crystal."], "on_the_method": {"known_error": "This sort of defect wasn't checked systematically, but donors' levels deeper than 0.1 eV were 0.4 eV from measured ones on average, and anion vacancies' 0.6 eV; formation energies were 0.5 eV off for Schottky and Frenkel pairs, nearly all in halides, and a like calculation of neutral oxygen vacancies was 0.8 eV off."}}, "run_times": {"this_property": ["Our DFT code, r²SCAN single point (36 atoms, 12 k-points): 10 s on 4 vCPUs (AMD EPYC).", "Our DFT code, HSE06 single point with band energies (36 atoms, 9 k-points, bands at 1 k-point): 1.7 min on 32 vCPUs (AMD EPYC).", "Our DFT code, r²SCAN single point with band energies (36 atoms, 24 k-points, bands at 4 k-points): 14 s on 16 vCPUs (AMD EPYC).", "Our DFT code, r²SCAN DFPT Γ-point phonons, permittivity and Born charges with their ground state (36 atoms, 12 k-points, further k-points of its own for the field's response): 2.0 min on 16 vCPUs (AMD EPYC).", "pydefect, finite-size charge corrections, 23 runs: 2 to 4 s each on 4 vCPUs (AMD EPYC), summing to 66 s.", "Its runs, timed or not, include those on the perfect crystal, and any on an element, but not those behind its hull of competing phases."]}}